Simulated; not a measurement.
{"formula": "NaAgCuF6", "space_group": "P4_2nm", "property": "band gap", "method": {"name": "HSE06, without phonons or spin–orbit coupling", "program": "dft", "known_error": "In our tests on 44 magnetic insulators of 3d metals, HSE06 missed the measured gap, mostly an edge of absorption, by 0.7 eV on average, and was usually too wide."}, "notes": ["HSE06 can hold up moments and open a false gap in a compound of more than divalent copper that is really a metal.", "The remaining notes are on the crystal's structure and ground state.", "r²SCAN can choose the wrong magnetic order, or give one to a crystal that really has none."], "values": {"band_gap_eV": 2.17, "gap_type": "indirect", "valence_top_at": "R", "conduction_bottom_at": "M", "least_direct_gap_eV": 2.28, "least_direct_gap_at": "M"}, "structure": {"cell": {"a": 4.83, "c": 9.896}, "sites": [["Na", "2a", 0, 0, 0], ["Ag", "2a", 0, 0, 0.3272], ["Cu", "2a", 0, 0, 0.6651], ["F", "4c", 0.1821, 0.1821, 0.5228], ["F", "4c", 0.1949, 0.1949, 0.8099], ["F", "4c", 0.2269, 0.2269, 0.1677]], "relaxed_in": "r²SCAN", "starting_structure": "a calculated one from the Alexandria database"}, "ground_state": {"method": "r²SCAN", "program": "dft", "energy_above_hull_meV_per_atom": 21, "band_gap_eV": 0.31, "magnetic_order": "antiferromagnetic"}, "run_times": {"this_property": ["HSE06 single point with band energies (18 atoms, 75 k-points, bands at 7 k-points, spin-polarised): 48 s on 16 vCPUs (AMD EPYC)."]}}